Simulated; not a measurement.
{"formula": "PdCu5Au6", "space_group": "Immm", "property": "optical response and colour of a metal", "method": {"name": "r²SCAN", "program": "dft", "known_error": "In our tests on 21 metals, its reflectance near 633 nm missed the measured one by 4 percentage points in the median, but by 19 to 28 in copper, TiN and AuAl₂, and in an earlier test by 38 in VN."}, "notes": ["The spectrum is that of independent particles, without local fields or spin–orbit coupling. The free electrons' damping isn't calculated, but taken as 0.1 eV. The transitions between bands are smeared by 0.1 eV, and their lifetimes, which would smooth peaks and dips, are left out.", "A reflectance is a flat surface's at normal incidence, and the colour is that of its mirror reflection in daylight. They and ε are means over polarisations. The film is free-standing and has that mean ε, and the sunlight is AM1.5G. The sphere is far smaller than the wavelength, and a value for a range is a mean over photon energy.", "r²SCAN puts the filled d bands of Cu and Au too high, so any transitions from them begin too low, in a true metal by some tenths of an eV.", "The lowest plasmon is taken as the first energy at which ε₁ rises through zero with an ε₂ under 2, or under 5 if that zero is sharp."], "values": {"unscreened_plasma_energy_of_free_electrons_eV": 7.4, "least_unscreened_plasma_energy_over_polarisations_eV": 7.16, "polarisation_of_plasmon_and_onset": "none, as they are those of the mean ε", "lowest_plasmon_eV": null, "interband_onset_eV": null, "reflectance_percent": {"450 nm": 51, "550 nm": 62, "633 nm": 66, "650 nm": 68}, "permittivity_at_633_nm": {"ε1": -9.5, "ε2": 11}, "interband_ε2": {"0.5 eV": 61, "0.75 eV": 18, "1 eV": 8.3, "1.25 eV": 5.9, "1.5 eV": 7.5, "2 eV": 10, "3 eV": 8.0, "5 eV": 4.8}, "plasmonic_quality_−ε1/ε2_at_633_nm": 0.88, "colour_CIELAB": {"L*": 83, "a*": 0, "b*": 10, "C*": 10}, "sunlight_absorbed_by_an_opaque_piece_percent": 26, "daylight_through_a_10_nm_film_percent": 37, "width_of_hyperbolic_range_eV": 0.0, "absorption_of_a_small_sphere_in_water_um2_per_um3": {"400 to 700 nm": 27, "700 to 1350 nm": 3.3}, "mean_interband_ε2_from_800_to_2500_nm": 15}, "structure": {"cell": {"a": 4.056, "b": 7.277, "c": 12.054}, "sites": [["Pd", "2a", 0, 0, 0], ["Cu", "2d", 0.5, 0, 0.5], ["Cu", "4i", 0, 0, 0.3273], ["Cu", "4j", 0.5, 0, 0.1602], ["Au", "4h", 0, 0.2343, 0.5], ["Au", "8l", 0, 0.2601, 0.1689]], "relaxed_in": "r²SCAN", "starting_structure": "a calculated one from the Alexandria database"}, "ground_state": {"method": "r²SCAN", "program": "dft", "energy_above_hull_meV_per_atom": 6, "magnetic_order": "none"}, "notes_on_the_results": {"notes": ["The free electrons' plasma energy is 7.40 eV (7.4 along a, 7.2 along b and 7.6 along c). The mean ε₁ first rises through zero at 6.20 eV, but with an ε₂ of 4.2 that is too damped to count as a plasmon. With such a loss a zero counts only if its width is under a fifth of its energy, and this one's width is more than that energy. The mean ε has no plasmon up to 24 eV.", "Up to 8 eV, the mean ε₂ of the transitions between bands has a local peak of 10 at 2.0 eV. It is already over 1 at 0.3 eV, the lowest energy that is looked at, so no onset is given.", "At 633 nm, depending on the polarisation, it reflects 69% along a, 65% along b and 66% along c, a contrast of 4 points.", "The absorption of a small sphere of it in water has no strong, clear peak between 0.5 and 5 eV, but rises to 85 μm² per μm³ by 5 eV. The sphere's plasmon needs ε₁ near −3.5 and a small ε₂.", "From 5.41 eV to 6.62 eV, ε₁ is negative for one polarisation and positive for another. But to count as hyperbolic it has to be larger in size than ε₂ in both, and no such range is 0.05 eV wide. Within that stretch it comes nearest at 5.99 eV, where ε is −0.29 + 4.4i along a, 0.31 + 4.3i along b and −0.33 + 4.3i along c."]}, "run_times": {"this_property": ["r²SCAN single point with independent-particle optics (12 atoms, 324 k-points, 162-point k-mesh for the optics, 177 bands, k·p interpolation between the k-points): 2.7 min on 4 vCPUs (AMD EPYC)."]}}